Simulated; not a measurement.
{"formula": "Nb2WGa2", "space_group": "P4/mbm", "property": "electric field gradients and quadrupole couplings", "method": {"name": "r²SCAN", "program": "dft", "known_error": "In our tests on 74 crystals, 83 quadrupole couplings of various elements lay typically 10% from the measured ones, and within 25% four times in five, though small ones can be far off."}, "notes": ["The gradients are for atoms at rest. Vzz is the tensor's principal value of largest size. A coupling is the size of eQVzz/h, for the isotope's tabulated quadrupole moment Q (Stone, IAEA, INDC(NDS)-0833, 2021).", "Spin–orbit coupling is left out, which can move the gradients at and beside W. In our tests it moved some heavy elements' by next to nothing, and Bi's in Bi₂Se₃ by over half.", "We haven't compared a gradient at W with measurement, so the known error doesn't cover it."], "caution": "Some of these results are doubtful; see the notes after them.", "values": {"sites": {"Nb": {"Vzz_1e21_V_per_m2": -1.85, "asymmetry": 0.08, "isotope": "93Nb", "quadrupole_coupling_size_MHz": 14.3, "highest_NQR_line_MHz": 2.39}, "W": {"Vzz_1e21_V_per_m2": 8.77, "asymmetry": 0.0}, "Ga": {"Vzz_1e21_V_per_m2": -2.73, "asymmetry": 0.09, "Vzz_axis": "at right angles to c", "isotope": "69Ga", "quadrupole_coupling_size_MHz": 11.3, "highest_NQR_line_MHz": 5.65}}}, "structure": {"cell": {"a": 6.761, "c": 3.516}, "sites": [["Nb", "4g", 0.1753, 0.6753, 0], ["W", "2b", 0, 0, 0.5], ["Ga", "4h", 0.3726, 0.8726, 0.5]], "relaxed_in": "r²SCAN", "starting_structure": "a calculated one from the Alexandria database"}, "ground_state": {"method": "r²SCAN", "program": "dft", "energy_above_hull_meV_per_atom": 50, "magnetic_order": "none"}, "notes_on_the_results": {"notes": ["Among the atoms of Ga, Vzz lies along 2 different directions.", "By Löwdin's projections, Ga's p orbital along the axis of Vzz holds 0.90 electrons, and the two across it 0.81 each on average. These counts move charge from anions to cations, so they compare only between sites with like neighbours, and to about 0.03 electron. In our tests an imbalance of under 0.2 electron followed the gradient poorly.", "At Nb and W, a coarser mesh of k-points may change the gradient by up to a quarter, or by 0.04 × 10²¹ V/m² where it is small."]}, "run_times": {"this_property": ["r²SCAN single point with electric field gradients (10 atoms, 2,304 k-points): 16 s on 16 vCPUs (AMD EPYC).", "r²SCAN single point with electric field gradients (10 atoms, 1,152 k-points): 28 s on 4 vCPUs (AMD EPYC).", "r²SCAN single point (10 atoms, 576 k-points): 35 s on 4 vCPUs (AMD EPYC).", "Together these used 8.5 vCPU-minutes."]}}